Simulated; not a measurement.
{"formula": "Sr2CaWO6", "space_group": "Fm-3m", "property": "band gap", "method": {"name": "HSE06, without phonons or spin–orbit coupling, but for the values that name the coupling", "program": "dft"}, "notes": ["The change that spin–orbit coupling makes to the gap is from HSE06 made self-consistent with it."], "values": {"band_gap_eV": 4.28, "gap_type": "indirect", "valence_top_at": "Γ", "conduction_bottom_at": "X", "least_direct_gap_eV": 4.34, "least_direct_gap_at": "X", "band_gap_with_spin_orbit_eV": 4.26, "least_direct_gap_with_spin_orbit_eV": 4.32}, "measured": ["Measured on Sr2CaWO6 (P21/c): band gap 3.6 eV (powder, diffuse reflectance).", "Measured on Sr2CaWO6 (double perovskite, P21/c): band gap 3.51 eV (powder, optical gap quoted from earlier work).", "Measured on Sr2CaWO6 (P21/c): optical gap 3.6 eV (at room temperature, from the onset of optical absorption)."], "structure": {"cell": {"a": 8.262}, "sites": [["Sr", "8c", 0.25, 0.25, 0.25], ["Ca", "4a", 0, 0, 0], ["W", "4b", 0.5, 0.5, 0.5], ["O", "24e", 0.2687, 0, 0]], "relaxed_in": "r²SCAN", "starting_structure": "a calculated one from the Materials Project"}, "ground_state": {"method": "r²SCAN", "program": "dft", "energy_above_hull_meV_per_atom": 68, "band_gap_eV": 3.27, "band_gap_with_spin_orbit_eV": 3.25, "magnetic_order": "none"}, "notes_on_the_results": {"notes": ["The remaining notes are on the crystal's structure and ground state.", "The crystal lies 68 meV per atom above another structure of this formula, a measured one (COD 2104688) in space group P2_1/c."], "on_the_method": {"known_error": "In our tests on 35 oxides of early transition metals to which it gave over 4 eV, HSE06's gap was always wider than the measured one, mostly an edge of absorption, by 1.0 eV on average."}}, "run_times": {"this_property": ["HSE06 single point (10 atoms, 4×4×4 k-mesh): 9 s on 16 vCPUs (AMD EPYC).", "HSE06 single point with band energies (10 atoms, 3×3×3 k-mesh, bands at 1 k-point): 8 s on 16 vCPUs (AMD EPYC).", "HSE06+SOC single point with band energies (10 atoms, 3×3×3 k-mesh, bands at 1 k-point): 42 s on 16 vCPUs (AMD EPYC).", "Together these used 16 vCPU-minutes."]}}